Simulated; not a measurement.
{"material": "Ni₂B on GaSb(001)", "family": "metallic compounds on III–V and II–VI semiconductors", "design": {"semiconductor": "GaSb", "face": "(001)", "contact": "Ni2B"}, "name": "Ni₂B on GaSb(001)", "semiconductor": "GaSb", "semiconductor_face": "(001)", "contact": "Ni2B", "contact_structure": "relaxed from COD 1511265", "contact_space_group": "I4/mcm", "spin": "none, so any magnetic order is left out", "terminating_element": null, "segregated_element": null, "method": "Periodic cells of alternating semiconductor and contact, each with two interfaces and its own orientation of the contact, which takes the strain. The learned potential PET-MAD chose each cell's endings and arrangement. Our DFT code then relaxed all but the semiconductor's middle in r²SCAN (PAW, 480 eV). A barrier joins r²SCAN's Fermi level to the bulk's HSE06 band edges through the electrostatic potential in that middle, with spin–orbit coupling in the valence edge. It and the interface energy are means of the cell's two interfaces. The interface energy is against the bulk semiconductor and the strained contact, whose strain energy is the learned potential's, at the chemical potentials given, which are in the middle of any range that is left free, and against the pure element for any added atoms. That with no reservoir has each cell at the potentials that favour it least, of those that the two crystals allow. A relaxation has settled once its forces are under 0.12 eV/Å and the next step promises under 0.03 eV, or once they are under 0.35 eV/Å and two steps have gained under 0.03 eV.", "check_against_measurements": {"summary": "This method failed its comparison with measurements on such contacts. Against 47 published barriers of cleanly laid contacts on III–V crystals, nearly all pure metals and two on an antimony-covered face, it was 0.30 eV off (root mean square), and 0.19 eV too low on average. The difference between two contacts on one crystal was 0.22 eV off, which is worse than the 0.17 eV of predicting none, though the difference between two semiconductors under one metal did beat that. These compounds, the ordered alloys and interface energies are unchecked. So these values are this method's, and aren't known to be a real contact's.", "properties": {}}, "notes": ["every interface is clean and at 0 K; the search lets the outer 3 to 4 Å of each crystal mix, which for a reactive metal can take up most or all of the contact, as that may be only 11 Å thick", "the search is short and can miss the lowest arrangement, and the barriers have no image lowering or band bending", "the k-mesh is shifted to leave out the zone's centre, so states at a band's very edge aren't sampled; a negative barrier means that the Fermi level lies in the band, and its size is rough", "VASP supplied the band edges' small steps from the k-mesh to the true extrema, and the spin–orbit shift"], "caution": "Some of these results are doubtful; see the notes after them.", "electron_barrier_eV": 0.48, "hole_barrier_eV": 0.06, "hse06_band_gap_eV": 0.54, "interface_energy_J_per_m2": 1.08, "interface_energy_with_no_reservoir_J_per_m2": 1.35, "values_are": "means over the cells", "cells_without_a_result": 0, "barrier_standard_error_eV": 0.1, "barrier_standard_error_is": "from the 0.14 eV by which such a contact's cells usually scatter", "chemical_potentials_against_the_elements_eV": {"Ga": -0.23, "Sb": -0.23, "Ni": -0.22, "B": -0.43}, "cells": [{"contact_face": "(001)", "contact_strains_percent": [-1.6, -1.6], "area_angstrom2": 94.0, "formula": "B48Ga39Ni112Sb35", "electron_barrier_eV": 0.43, "hole_barrier_eV": 0.11, "interface_energy_J_per_m2": 1.03, "rough_electron_barriers_at_the_semiconductors_upper_and_lower_faces_from_the_field_in_its_middle_eV": [0.57, 0.29], "depth_of_the_deepest_atom_whose_bonding_differs_from_the_bulks_angstrom": 4.7, "k_mesh": [4, 4, 1], "largest_force_eV_per_angstrom": 0.029, "relaxation_settled": true, "thickest_mixed_layer_angstrom": 1.7, "contact_atoms": 160, "contact_atoms_over_3.6_angstrom_from_the_semiconductors": 112, "structure_from_the_learned_potential": {"lattice_angstrom": [[4.336, 8.672, 0.0], [-8.672, 4.336, 0.0], [-4.238, -0.784, 36.563]], "species": ["B", "B", "B", "B", "B", "B", "B", "B", "Ni", "Ni", "Ni", "Ni", "Ni", "Ni", "Ni", "Ni", "Ni", "Ni", "Ni", "Ni", "Ni", "Ni", "Ni", "Ni", "B", "B", "B", "B", "B", "B", "B", "B", "Ni", "Ni", "Ni", "Ni", "Ni", "Ni", "Ni", "Ni", "Ni", "Ni", "Ni", "Ni", "Ni", "Ni", "Ni", "Ga", "Ga", "Ga", "Ni", "Ga", "Sb", "Sb", "Sb", "Sb", "Sb", "Ga", "Ga", "Ga", "Ga", "Ga", "Sb", "Sb", "Sb", "Sb", "Sb", "Ga", "Ga", "Ga", "Ga", "Ga", "Sb", "Sb", "Sb", "Sb", "Sb", "Ga", "Ga", "Ga", "Ga", "Ga", "Sb", "Sb", "Sb", "Sb", "Sb", "Ga", "Ga", "Ga", "Ga", "Ga", "Sb", "Sb", "Sb", "Sb", "Sb", "Ga", "Ga", "Ga", "Ga", "Ga", "Sb", "Sb", "Sb", "Sb", "Sb", "Ga", "Ga", "Ga", "Ga", "Ga", "Sb", "Sb", "Sb", "Sb", "Ga", "Ga", "Ga", "Ga", "Sb", "Ga", "Ni", "Ni", "Ni", "Ni", "Ni", "Ni", "Ni", "Ni", "Ni", "Ni", "Ni", "Ni", "Ni", "Ni", "Ni", "Ni", "B", "B", "B", "B", "B", "B", "B", "B", "Ni", "Ni", "Ni", "Ni", "Ni", "Ni", "Ni", "Ni", "Ni", "Ni", "Ni", "Ni", "Ni", "Ni", "Ni", "Ni", "B", "B", "B", "B", "B", "B", "B", "B", "Ni", "Ni", "Ni", "Ni", "Ni", "Ni", "Ni", "Ni", "Ni", "Ni", "Ni", "Ni", "Ni", "Ni", "Ni", "Ni", "B", "B", "B", "B", "B", "B", "B", "B", "Ni", "Ni", "Ni", "Ni", "Ni", "Ni", "Ni", "Ni", "Ni", "Ni", "Ni", "Ni", "Ni", "Ni", "Ni", "Ni", "B", "B", "B", "B", "B", "B", "B", "B", "Ni", "Ni", "Ni", "Ni", "Ni", "Ni", "Ni", "Ni", "Ni", "Ni", "Ni", "Ni", "Ni", "Ni", "Ni", "Ni"], "cartesian_positions_angstrom": [[-4.366, 9.5, -15.712], [-1.112, 10.565, -15.751], [-2.198, 2.986, -15.75], [-3.281, 6.266, -15.735], [-0.026, 7.346, -15.713], [3.224, 8.405, -15.703], [-6.533, 5.172, -15.693], [1.063, 4.092, -15.665], [-4.0, 2.974, -14.741], [-4.7, 5.177, -14.726], [-2.204, 4.798, -14.735], [-6.53, 3.317, -14.717], [-0.4, 3.01, -14.682], [-0.019, 5.568, -14.658], [-2.166, 1.187, -14.665], [0.325, 0.785, -14.642], [-0.068, 9.135, -14.651], [-1.833, 7.308, -14.633], [-2.592, 9.525, -14.633], [2.536, 5.143, -14.604], [-4.347, 7.71, -14.615], [-4.41, 11.281, -14.6], [1.766, 7.372, -14.61], [-6.585, 6.961, -14.548], [-6.496, 5.07, -13.688], [1.015, 4.157, -13.606], [-2.176, 2.998, -13.591], [-1.151, 10.583, -13.547], [-3.28, 6.262, -13.54], [-0.037, 7.356, -13.502], [3.244, 8.4, -13.47], [-4.376, 9.476, -13.418], [-3.684, 2.009, -12.642], [-3.185, 4.47, -12.625], [-5.118, 6.115, -12.602], [-5.482, 3.696, -12.6], [-0.711, 3.986, -12.538], [-1.084, 8.805, -12.508], [0.966, 5.878, -12.502], [-7.941, 4.186, -12.478], [-1.173, 1.537, -12.47], [-1.507, 6.32, -12.473], [3.254, 6.598, -12.451], [1.438, 8.413, -12.46], [-2.909, 10.534, -12.454], [-5.948, 8.406, -12.416], [-3.397, 8.016, -12.422], [1.061, 2.27, -12.208], [0.006, 7.393, -10.824], [3.32, 8.249, -10.757], [-4.376, 4.676, -10.601], [-4.758, 7.096, -10.568], [-2.789, 1.718, -10.433], [-1.832, 4.884, -10.393], [-6.62, 3.584, -10.332], [-2.364, 9.209, -10.3], [2.2, 5.349, -10.291], [-0.047, 8.674, -8.621], [0.156, 4.464, -8.566], [-4.444, 8.664, -8.542], [4.298, 8.581, -8.507], [-4.332, 4.415, -8.365], [-0.022, 10.823, -6.934], [-4.325, 6.568, -6.845], [-4.338, 10.81, -6.907], [0.034, 2.181, -7.049], [-0.003, 6.561, -6.904], [2.168, 6.504, -5.366], [-2.168, 2.168, -5.366], [-2.168, 6.504, -5.366], [-2.168, 10.84, -5.366], [-6.504, 6.504, -5.366], [2.168, 8.672, -3.833], [-2.168, 4.336, -3.833], [-2.168, 8.672, -3.833], [-6.504, 4.336, -3.833], [-6.504, 8.672, -3.833], [-4.336, 8.672, -2.3], [0.0, 0.0, -2.3], [0.0, 4.336, -2.3], [0.0, 8.672, -2.3], [-4.336, 4.336, -2.3], [-4.336, 10.84, -0.766], [0.0, 2.168, -0.766], [0.0, 6.504, -0.766], [0.0, 10.84, -0.766], [-4.336, 6.504, -0.766], [-2.168, 6.504, 0.766], [-2.168, 10.84, 0.766], [-6.504, 6.504, 0.766], [2.168, 6.504, 0.766], [-2.168, 2.168, 0.766], [-2.168, 8.672, 2.3], [-6.504, 4.336, 2.3], [-6.504, 8.672, 2.3], [2.168, 8.672, 2.3], [-2.168, 4.336, 2.3], [0.0, 4.336, 3.833], [0.0, 8.672, 3.833], [-4.336, 4.336, 3.833], [-4.336, 8.672, 3.833], [0.0, 0.0, 3.833], [0.0, 6.504, 5.366], [0.0, 10.84, 5.366], [-4.336, 6.504, 5.366], [-4.336, 10.84, 5.366], [0.0, 2.168, 5.366], [-6.505, 6.604, 6.885], [2.172, 6.338, 6.893], [-2.18, 2.341, 6.896], [-2.171, 6.426, 6.886], [-2.175, 10.831, 6.996], [-3.893, 8.568, 9.006], [-4.648, 4.52, 9.02], [-4.412, 12.769, 9.034], [0.204, 8.997, 9.038], [-6.272, 6.924, 9.252], [-2.264, 6.174, 9.265], [-1.832, 2.081, 9.266], [1.969, 6.697, 9.264], [0.064, 4.385, 9.28], [-2.093, 10.894, 9.461], [-3.568, 9.882, 11.147], [-5.736, 5.543, 11.14], [-2.806, 7.567, 11.139], [-5.276, 8.039, 11.144], [-7.447, 3.694, 11.162], [-0.624, 1.077, 11.153], [-4.974, 3.226, 11.166], [1.203, 10.177, 11.157], [-3.268, 5.066, 11.148], [-1.094, 9.412, 11.166], [0.756, 7.695, 11.156], [3.264, 7.265, 11.157], [1.09, 2.936, 11.195], [-0.956, 5.835, 11.201], [1.524, 5.407, 11.2], [-1.394, 3.364, 11.202], [-4.271, 6.553, 12.154], [-5.353, 9.808, 12.166], [-7.519, 5.475, 12.169], [2.233, 8.721, 12.164], [-3.189, 3.297, 12.172], [-1.021, 7.633, 12.172], [-2.105, 10.887, 12.211], [0.065, 4.385, 12.264], [-2.476, 6.583, 13.292], [-6.064, 6.524, 13.294], [-3.905, 10.858, 13.296], [-2.131, 1.845, 13.3], [-0.298, 10.918, 13.306], [2.263, 6.925, 13.297], [-6.466, 4.022, 13.304], [-2.073, 9.084, 13.308], [-4.295, 8.349, 13.307], [4.031, 8.746, 13.309], [0.439, 8.696, 13.314], [-4.245, 4.758, 13.313], [0.089, 2.573, 13.327], [0.043, 6.198, 13.329], [1.879, 4.408, 13.328], [-1.747, 4.363, 13.333], [0.066, 4.385, 14.363], [-2.101, 10.889, 14.355], [2.234, 8.722, 14.363], [-4.269, 6.553, 14.363], [-1.02, 7.637, 14.376], [-3.188, 3.299, 14.377], [-7.52, 5.467, 14.374], [-5.352, 9.805, 14.374], [-3.552, 9.831, 15.447], [0.781, 7.666, 15.459], [-5.724, 5.499, 15.45], [-1.386, 3.33, 15.472], [-1.044, 9.437, 15.458], [3.291, 7.266, 15.446], [-3.214, 5.099, 15.461], [1.123, 2.933, 15.468], [-3.158, 12.34, 15.45], [1.182, 10.178, 15.46], [-5.324, 8.005, 15.457], [-0.989, 5.837, 15.47], [-4.984, 3.273, 15.456], [-0.646, 1.106, 15.455], [-2.812, 7.605, 15.454], [1.52, 5.442, 15.466], [-2.099, 10.886, 16.53], [2.234, 8.721, 16.531], [-4.267, 6.55, 16.533], [0.065, 4.384, 16.543], [-5.353, 9.803, 16.528], [-1.016, 7.636, 16.534], [-7.522, 5.469, 16.53], [-3.183, 3.301, 16.536], [1.863, 4.409, 17.612], [-2.47, 6.582, 17.614], [4.033, 8.745, 17.593], [-0.298, 10.913, 17.602], [-4.294, 8.349, 17.603], [0.037, 6.179, 17.621], [-6.456, 4.017, 17.589], [-2.132, 1.844, 17.623], [2.258, 6.921, 17.594], [-2.071, 9.088, 17.606], [0.094, 2.586, 17.618], [-4.236, 4.755, 17.611], [-3.896, 10.864, 17.588], [0.438, 8.691, 17.61], [-6.061, 6.525, 17.606], [-1.729, 4.356, 17.623], [-5.355, 9.802, 18.672], [-1.014, 7.632, 18.688], [-7.518, 5.471, 18.674], [-3.181, 3.298, 18.69], [0.064, 4.381, 18.697], [-4.262, 6.551, 18.684], [2.231, 8.722, 18.686], [-2.092, 10.887, 18.674], [-1.392, 3.338, 19.786], [-5.72, 5.502, 19.758], [0.786, 7.664, 19.756], [-3.549, 9.813, 19.716], [1.118, 2.931, 19.777], [-3.21, 5.096, 19.766], [3.293, 7.267, 19.727], [-1.03, 9.427, 19.753], [-0.982, 5.839, 19.786], [-5.325, 7.995, 19.754], [1.197, 10.185, 19.802], [-3.162, 12.341, 19.714], [1.522, 5.434, 19.762], [-2.805, 7.597, 19.777], [-0.648, 1.112, 19.734], [-4.971, 3.277, 19.739]]}, "structure_relaxed_in_r2scan": {"lattice_angstrom": [[4.336, 8.672, 0.0], [-8.672, 4.336, 0.0], [-4.248, -0.782, 36.548]], "species": ["B", "B", "B", "B", "B", "B", "B", "B", "Ni", "Ni", "Ni", "Ni", "Ni", "Ni", "Ni", "Ni", "Ni", "Ni", "Ni", "Ni", "Ni", "Ni", "Ni", "Ni", "B", "B", "B", "B", "B", "B", "B", "B", "Ni", "Ni", "Ni", "Ni", "Ni", "Ni", "Ni", "Ni", "Ni", "Ni", "Ni", "Ni", "Ni", "Ni", "Ni", "Ga", "Ga", "Ga", "Ni", "Ga", "Sb", "Sb", "Sb", "Sb", "Sb", "Ga", "Ga", "Ga", "Ga", "Ga", "Sb", "Sb", "Sb", "Sb", "Sb", "Ga", "Ga", "Ga", "Ga", "Ga", "Sb", "Sb", "Sb", "Sb", "Sb", "Ga", "Ga", "Ga", "Ga", "Ga", "Sb", "Sb", "Sb", "Sb", "Sb", "Ga", "Ga", "Ga", "Ga", "Ga", "Sb", "Sb", "Sb", "Sb", "Sb", "Ga", "Ga", "Ga", "Ga", "Ga", "Sb", "Sb", "Sb", "Sb", "Sb", "Ga", "Ga", "Ga", "Ga", "Ga", "Sb", "Sb", "Sb", "Sb", "Ga", "Ga", "Ga", "Ga", "Sb", "Ga", "Ni", "Ni", "Ni", "Ni", "Ni", "Ni", "Ni", "Ni", "Ni", "Ni", "Ni", "Ni", "Ni", "Ni", "Ni", "Ni", "B", "B", "B", "B", "B", "B", "B", "B", "Ni", "Ni", "Ni", "Ni", "Ni", "Ni", "Ni", "Ni", "Ni", "Ni", "Ni", "Ni", "Ni", "Ni", "Ni", "Ni", "B", "B", "B", "B", "B", "B", "B", "B", "Ni", "Ni", "Ni", "Ni", "Ni", "Ni", "Ni", "Ni", "Ni", "Ni", "Ni", "Ni", "Ni", "Ni", "Ni", "Ni", "B", "B", "B", "B", "B", "B", "B", "B", "Ni", "Ni", "Ni", "Ni", "Ni", "Ni", "Ni", "Ni", "Ni", "Ni", "Ni", "Ni", "Ni", "Ni", "Ni", "Ni", "B", "B", "B", "B", "B", "B", "B", "B", "Ni", "Ni", "Ni", "Ni", "Ni", "Ni", "Ni", "Ni", "Ni", "Ni", "Ni", "Ni", "Ni", "Ni", "Ni", "Ni"], "cartesian_positions_angstrom": [[-4.362, 9.5, -15.709], [-1.112, 10.569, -15.752], [-2.195, 2.993, -15.749], [-3.279, 6.266, -15.738], [-0.024, 7.346, -15.722], [3.23, 8.408, -15.713], [-6.527, 5.168, -15.702], [1.064, 4.096, -15.672], [-3.999, 2.976, -14.734], [-4.7, 5.173, -14.716], [-2.199, 4.8, -14.729], [-6.521, 3.32, -14.707], [-0.399, 3.015, -14.674], [-0.014, 5.574, -14.658], [-2.155, 1.189, -14.665], [0.336, 0.78, -14.653], [-0.059, 9.14, -14.666], [-1.827, 7.309, -14.637], [-2.586, 9.528, -14.632], [2.532, 5.147, -14.616], [-4.348, 7.71, -14.628], [-4.405, 11.28, -14.599], [1.773, 7.374, -14.615], [-6.577, 6.963, -14.557], [-6.494, 5.077, -13.688], [1.017, 4.169, -13.616], [-2.181, 2.998, -13.611], [-1.15, 10.576, -13.559], [-3.276, 6.27, -13.57], [-0.029, 7.367, -13.534], [3.247, 8.394, -13.498], [-4.373, 9.482, -13.447], [-3.678, 2.005, -12.644], [-3.174, 4.479, -12.624], [-5.104, 6.124, -12.61], [-5.473, 3.698, -12.604], [-0.715, 4.004, -12.537], [-1.07, 8.805, -12.516], [0.955, 5.892, -12.495], [-7.942, 4.186, -12.487], [-1.172, 1.544, -12.485], [-1.513, 6.349, -12.453], [3.262, 6.598, -12.442], [1.453, 8.407, -12.458], [-2.894, 10.521, -12.426], [-5.956, 8.418, -12.438], [-3.399, 8.025, -12.437], [1.053, 2.272, -12.264], [0.03, 7.4, -10.797], [3.364, 8.254, -10.764], [-4.403, 4.775, -10.602], [-4.786, 7.17, -10.579], [-2.77, 1.622, -10.432], [-1.857, 4.88, -10.403], [-6.624, 3.603, -10.347], [-2.368, 9.156, -10.302], [2.183, 5.299, -10.26], [-0.09, 8.641, -8.562], [0.139, 4.415, -8.584], [-4.428, 8.706, -8.494], [4.277, 8.584, -8.494], [-4.335, 4.397, -8.375], [-0.016, 10.816, -6.933], [-4.332, 6.562, -6.851], [-4.336, 10.821, -6.88], [0.024, 2.172, -7.025], [-0.008, 6.512, -6.893], [2.168, 6.504, -5.366], [-2.168, 2.168, -5.366], [-2.168, 6.504, -5.366], [-2.168, 10.84, -5.366], [-6.504, 6.504, -5.366], [2.168, 8.672, -3.833], [-2.168, 4.336, -3.833], [-2.168, 8.672, -3.833], [-6.504, 4.336, -3.833], [-6.504, 8.672, -3.833], [-4.336, 8.672, -2.3], [0.0, 0.0, -2.3], [0.0, 4.336, -2.3], [0.0, 8.672, -2.3], [-4.336, 4.336, -2.3], [-4.336, 10.84, -0.766], [0.0, 2.168, -0.766], [0.0, 6.504, -0.766], [0.0, 10.84, -0.766], [-4.336, 6.504, -0.766], [-2.168, 6.504, 0.766], [-2.168, 10.84, 0.766], [-6.504, 6.504, 0.766], [2.168, 6.504, 0.766], [-2.168, 2.168, 0.766], [-2.168, 8.672, 2.3], [-6.504, 4.336, 2.3], [-6.504, 8.672, 2.3], [2.168, 8.672, 2.3], [-2.168, 4.336, 2.3], [0.0, 4.336, 3.833], [0.0, 8.672, 3.833], [-4.336, 4.336, 3.833], [-4.336, 8.672, 3.833], [0.0, 0.0, 3.833], [0.0, 6.504, 5.366], [0.0, 10.84, 5.366], [-4.336, 6.504, 5.366], [-4.336, 10.84, 5.366], [0.0, 2.168, 5.366], [-6.504, 6.63, 6.843], [2.158, 6.32, 6.858], [-2.154, 3.019, 6.806], [-2.163, 5.611, 6.76], [-2.158, 10.874, 6.934], [-3.894, 8.594, 9.041], [-4.719, 4.52, 9.047], [-4.423, 12.787, 9.056], [0.195, 9.037, 9.062], [-6.308, 6.961, 9.232], [-2.278, 6.218, 9.183], [-1.867, 2.129, 9.155], [1.949, 6.71, 9.242], [0.065, 4.41, 9.282], [-2.121, 10.882, 9.402], [-3.574, 9.905, 11.157], [-5.749, 5.561, 11.142], [-2.807, 7.557, 11.142], [-5.283, 8.045, 11.144], [-7.435, 3.712, 11.153], [-0.644, 1.098, 11.144], [-4.982, 3.203, 11.153], [1.218, 10.187, 11.144], [-3.279, 5.072, 11.131], [-1.116, 9.409, 11.167], [0.752, 7.697, 11.157], [3.255, 7.276, 11.16], [1.071, 2.937, 11.191], [-0.969, 5.854, 11.176], [1.53, 5.412, 11.194], [-1.417, 3.383, 11.169], [-4.272, 6.555, 12.183], [-5.355, 9.819, 12.196], [-7.531, 5.486, 12.195], [2.228, 8.727, 12.184], [-3.193, 3.297, 12.185], [-1.026, 7.633, 12.2], [-2.111, 10.894, 12.242], [0.055, 4.392, 12.26], [-2.478, 6.584, 13.292], [-6.07, 6.529, 13.293], [-3.906, 10.869, 13.309], [-2.141, 1.85, 13.289], [-0.308, 10.92, 13.307], [2.259, 6.927, 13.296], [-6.471, 4.025, 13.305], [-2.079, 9.091, 13.317], [-4.297, 8.356, 13.297], [4.026, 8.752, 13.29], [0.432, 8.701, 13.299], [-4.25, 4.754, 13.297], [0.077, 2.58, 13.321], [0.042, 6.197, 13.317], [1.872, 4.408, 13.322], [-1.753, 4.367, 13.317], [0.061, 4.389, 14.362], [-2.104, 10.892, 14.374], [2.231, 8.726, 14.361], [-4.273, 6.554, 14.358], [-1.022, 7.64, 14.373], [-3.193, 3.304, 14.374], [-7.527, 5.473, 14.372], [-5.356, 9.808, 14.374], [-3.554, 9.828, 15.451], [0.777, 7.669, 15.447], [-5.73, 5.499, 15.44], [-1.389, 3.33, 15.456], [-1.041, 9.44, 15.455], [3.289, 7.268, 15.44], [-3.218, 5.101, 15.448], [1.121, 2.938, 15.458], [-3.165, 12.343, 15.448], [1.178, 10.183, 15.447], [-5.327, 8.009, 15.448], [-0.995, 5.838, 15.458], [-4.988, 3.281, 15.454], [-0.65, 1.109, 15.443], [-2.815, 7.609, 15.445], [1.514, 5.447, 15.456], [-2.102, 10.89, 16.518], [2.229, 8.724, 16.515], [-4.271, 6.555, 16.52], [0.06, 4.388, 16.522], [-5.357, 9.806, 16.516], [-1.019, 7.638, 16.518], [-7.526, 5.474, 16.515], [-3.188, 3.304, 16.519], [1.855, 4.414, 17.599], [-2.474, 6.583, 17.602], [4.027, 8.752, 17.585], [-0.301, 10.917, 17.598], [-4.3, 8.352, 17.593], [0.031, 6.182, 17.608], [-6.463, 4.021, 17.582], [-2.14, 1.844, 17.612], [2.254, 6.926, 17.586], [-2.076, 9.09, 17.596], [0.088, 2.592, 17.605], [-4.24, 4.758, 17.598], [-3.902, 10.867, 17.588], [0.433, 8.694, 17.599], [-6.068, 6.528, 17.592], [-1.735, 4.357, 17.605], [-5.361, 9.806, 18.661], [-1.019, 7.637, 18.676], [-7.523, 5.476, 18.66], [-3.183, 3.299, 18.675], [0.058, 4.386, 18.682], [-4.267, 6.554, 18.665], [2.227, 8.724, 18.668], [-2.096, 10.891, 18.662], [-1.397, 3.34, 19.764], [-5.725, 5.504, 19.742], [0.783, 7.663, 19.741], [-3.556, 9.818, 19.713], [1.113, 2.933, 19.76], [-3.216, 5.099, 19.751], [3.288, 7.269, 19.72], [-1.036, 9.432, 19.737], [-0.986, 5.843, 19.77], [-5.333, 7.996, 19.735], [1.192, 10.185, 19.793], [-3.166, 12.347, 19.704], [1.515, 5.434, 19.749], [-2.814, 7.601, 19.759], [-0.652, 1.114, 19.729], [-4.977, 3.28, 19.734]]}}, {"contact_face": "(101)", "contact_strains_percent": [4.5, -3.4], "area_angstrom2": 112.8, "formula": "B55Ga52Ni116Sb48", "electron_barrier_eV": 0.52, "hole_barrier_eV": 0.01, "interface_energy_J_per_m2": 1.13, "rough_electron_barriers_at_the_semiconductors_upper_and_lower_faces_from_the_field_in_its_middle_eV": [0.64, 0.41], "k_mesh": [4, 2, 1], "largest_force_eV_per_angstrom": 0.035, "relaxation_settled": true, "thickest_mixed_layer_angstrom": 1.4, "contact_atoms": 171, "contact_atoms_over_3.6_angstrom_from_the_semiconductors": 107, "structure_from_the_learned_potential": {"lattice_angstrom": [[4.336, 8.672, 0.0], [-8.672, 8.672, 0.0], [-1.85, 8.261, 37.708]], "species": ["Ni", "Ni", "Ni", "Ni", "Ni", "Ni", "Ni", "Ni", "Ni", "Ni", "Ni", "Ni", "Ni", "Ni", "B", "B", "B", "B", "B", "B", "B", "Ni", "Ni", "Ni", "Ni", "Ni", "Ni", "Ni", "Ni", "Ni", "Ni", "Ni", "Ni", "B", "B", "B", "B", "B", "B", "Ni", "Ni", "Ni", "Ni", "Ni", "Ni", "Ni", "Ni", "Ga", "Ga", "Ga", "Ni", "Ga", "Sb", "Ga", "Ni", "Ni", "Ga", "Sb", "Sb", "Sb", "Sb", "Sb", "Ga", "Ga", "Ga", "Ga", "Ga", "Ga", "Sb", "Sb", "Sb", "Sb", "Sb", "Sb", "Ga", "Ga", "Ga", "Ga", "Ga", "Ga", "Sb", "Sb", "Sb", "Sb", "Sb", "Sb", "Ga", "Ga", "Ga", "Ga", "Ga", "Ga", "Sb", "Sb", "Sb", "Sb", "Sb", "Sb", "Ga", "Ga", "Ga", "Ga", "Ga", "Ga", "Sb", "Sb", "Sb", "Sb", "Sb", "Sb", "Ga", "Ga", "Ga", "Ga", "Ga", "Ga", "Sb", "Sb", "Sb", "Sb", "Sb", "Sb", "Ga", "Ga", "Ga", "Ga", "Ga", "Ga", "Sb", "Sb", "Sb", "Sb", "Sb", "Sb", "Ga", "Ga", "Ga", "Ga", "Ga", "Ga", "Sb", "Sb", "Sb", "Sb", "Ga", "Sb", "Ni", "Sb", "Ga", "Ni", "Ga", "Ga", "Ni", "Ni", "Ni", "Ni", "Ni", "Ni", "Ni", "Ni", "Ni", "Ni", "B", "B", "B", "B", "Ni", "B", "Ni", "Ni", "B", "B", "Ni", "Ni", "Ni", "Ni", "Ni", "Ni", "Ni", "Ni", "B", "B", "B", "B", "B", "B", "B", "Ni", "Ni", "Ni", "Ni", "Ni", "Ni", "Ni", "Ni", "Ni", "Ni", "Ni", "Ni", "Ni", "Ni", "B", "B", "B", "B", "B", "B", "B", "Ni", "Ni", "Ni", "Ni", "Ni", "Ni", "Ni", "Ni", "Ni", "Ni", "Ni", "Ni", "Ni", "Ni", "B", "B", "B", "B", "B", "B", "B", "Ni", "Ni", "Ni", "Ni", "Ni", "Ni", "Ni", "Ni", "Ni", "Ni", "Ni", "Ni", "Ni", "Ni", "B", "B", "B", "B", "B", "B", "B", "Ni", "Ni", "Ni", "Ni", "Ni", "Ni", "Ni", "Ni", "Ni", "Ni", "Ni", "Ni", "Ni", "Ni", "B", "B", "B", "B", "B", "B", "B"], "cartesian_positions_angstrom": [[-0.087, 7.556, -15.586], [-1.93, 11.298, -15.602], [-5.055, 8.824, -15.561], [-3.826, 14.974, -15.536], [-1.274, 1.331, -15.546], [-3.224, 5.068, -15.567], [1.754, 3.841, -15.514], [-1.277, 5.798, -14.536], [-3.077, 9.509, -14.541], [-6.188, 7.042, -14.519], [1.871, 8.227, -14.472], [-4.966, 13.224, -14.394], [0.038, 11.945, -14.436], [0.594, 2.149, -14.367], [1.444, 10.291, -14.322], [-1.722, 7.909, -14.265], [-6.663, 9.131, -14.222], [-3.578, 11.602, -14.241], [-4.841, 5.407, -14.255], [0.069, 4.182, -14.219], [3.259, 6.587, -14.133], [-2.442, 13.315, -13.996], [-3.639, 7.102, -13.986], [-4.224, 16.938, -13.913], [-1.789, 3.321, -13.932], [-5.507, 10.834, -13.882], [-0.452, 9.552, -13.93], [1.378, 5.667, -13.776], [-0.103, 7.405, -12.981], [-1.911, 11.182, -13.05], [2.891, 9.827, -12.852], [-5.018, 8.684, -12.819], [-3.268, 4.999, -12.863], [-0.832, 12.902, -12.821], [-1.98, 6.672, -12.823], [-3.737, 10.323, -12.816], [-6.866, 7.821, -12.794], [1.131, 8.928, -12.706], [-5.613, 14.036, -12.648], [-3.812, 14.858, -12.646], [-6.661, 12.415, -12.196], [-7.287, 9.74, -12.329], [-2.4, 8.75, -12.363], [-5.647, 6.173, -12.348], [-0.725, 5.03, -12.364], [-4.067, 12.304, -12.278], [2.639, 7.419, -12.291], [0.772, 11.27, -12.167], [-0.173, 2.832, -11.958], [-3.808, 7.002, -11.325], [-0.228, 9.245, -11.254], [0.985, 6.211, -11.179], [-5.402, 10.514, -10.959], [-4.016, 16.685, -11.004], [-1.416, 6.949, -10.894], [-0.242, 13.14, -10.797], [-1.72, 11.15, -10.726], [-2.785, 13.72, -10.491], [2.178, 9.232, -10.336], [-2.019, 4.619, -10.156], [2.039, 4.388, -9.667], [-2.523, 8.814, -9.572], [-0.003, 8.609, -8.634], [-7.712, 8.573, -8.611], [-0.101, 12.999, -8.478], [-4.349, 13.195, -8.293], [-0.129, 4.193, -8.207], [-5.137, 8.764, -8.299], [0.008, 1.943, -6.936], [0.006, 6.506, -6.924], [0.009, 10.794, -6.964], [-4.362, 6.516, -6.92], [-4.343, 10.916, -6.894], [-4.308, 15.356, -6.873], [-2.168, 15.176, -5.366], [-6.504, 10.84, -5.366], [2.168, 6.504, -5.366], [2.168, 10.84, -5.366], [-2.168, 6.504, -5.366], [-2.168, 10.84, -5.366], [-6.504, 8.672, -3.833], [-6.504, 13.008, -3.833], [2.168, 8.672, -3.833], [-2.168, 4.336, -3.833], [-2.168, 8.672, -3.833], [-2.168, 13.008, -3.833], [0.0, 13.008, -2.3], [-4.336, 8.672, -2.3], [-4.336, 13.008, -2.3], [4.336, 8.672, -2.3], [0.0, 4.336, -2.3], [0.0, 8.672, -2.3], [-4.336, 6.504, -0.766], [-4.336, 10.84, -0.766], [-4.336, 15.176, -0.766], [0.0, 2.168, -0.766], [0.0, 6.504, -0.766], [0.0, 10.84, -0.766], [2.168, 10.84, 0.766], [-2.168, 6.504, 0.766], [-2.168, 10.84, 0.766], [-2.168, 15.176, 0.766], [-6.504, 10.84, 0.766], [2.168, 6.504, 0.766], [-2.168, 4.336, 2.3], [-2.168, 8.672, 2.3], [-2.168, 13.008, 2.3], [-6.504, 8.672, 2.3], [-6.504, 13.008, 2.3], [2.168, 8.672, 2.3], [4.336, 8.672, 3.833], [0.0, 4.336, 3.833], [0.0, 8.672, 3.833], [0.0, 13.008, 3.833], [-4.336, 8.672, 3.833], [-4.336, 13.008, 3.833], [0.0, 2.168, 5.366], [0.0, 6.504, 5.366], [0.0, 10.84, 5.366], [-4.336, 6.504, 5.366], [-4.336, 10.84, 5.366], [-4.336, 15.176, 5.366], [-2.196, 15.167, 6.905], [-6.466, 10.852, 6.918], [2.158, 6.541, 6.952], [2.122, 10.862, 6.941], [-2.131, 6.441, 6.903], [-2.167, 10.81, 6.871], [-2.256, 8.628, 8.352], [-6.408, 8.657, 8.435], [-2.017, 12.968, 8.43], [2.081, 4.338, 8.502], [2.114, 8.728, 8.519], [-2.17, 4.336, 8.56], [0.077, 0.861, 9.661], [-4.263, 12.796, 9.767], [-4.261, 7.756, 9.93], [-4.314, 5.198, 9.979], [-0.055, 3.366, 9.982], [-0.192, 8.959, 10.069], [-5.363, 10.999, 11.703], [-0.981, 6.752, 11.688], [-2.026, 10.418, 11.852], [2.131, 6.738, 11.848], [-8.251, 8.78, 11.964], [-3.857, 14.233, 11.992], [-1.314, 4.181, 12.052], [1.9, 10.245, 12.185], [-5.468, 8.175, 12.237], [-3.037, 8.064, 12.252], [-4.074, 4.872, 12.441], [0.924, 3.678, 12.448], [-5.858, 13.367, 13.488], [-7.202, 7.218, 13.558], [0.795, 8.334, 13.592], [-4.15, 9.786, 13.594], [-0.449, 2.112, 13.641], [-2.29, 5.884, 13.65], [-1.109, 12.001, 13.662], [0.397, 5.82, 13.777], [-2.803, 3.328, 14.005], [3.433, 8.327, 14.035], [-0.946, 4.211, 14.022], [0.28, 10.358, 14.045], [-1.462, 14.048, 14.053], [-4.571, 11.703, 14.073], [-6.489, 10.856, 14.108], [-7.706, 9.22, 14.104], [-4.602, 7.007, 14.117], [-1.543, 9.489, 14.138], [-2.714, 7.841, 14.146], [2.206, 6.709, 14.176], [-3.325, 13.283, 14.184], [0.743, 3.82, 15.158], [-6.017, 8.728, 15.191], [2.012, 9.933, 15.227], [-4.768, 14.929, 15.223], [-4.147, 4.924, 15.243], [-1.014, 7.389, 15.246], [-2.923, 11.175, 15.263], [0.089, 9.108, 15.459], [-7.951, 7.933, 15.458], [-4.863, 10.424, 15.473], [1.949, 5.446, 15.474], [-1.159, 2.947, 15.477], [-1.741, 12.838, 15.512], [-2.981, 6.629, 15.53], [-2.229, 14.95, 15.734], [-3.513, 8.744, 15.74], [-5.367, 12.509, 15.741], [-1.611, 4.977, 15.772], [-0.371, 11.168, 15.798], [0.23, 1.33, 15.793], [1.468, 7.501, 15.804], [-6.466, 10.701, 16.819], [-1.54, 9.407, 16.842], [3.441, 8.209, 16.831], [-3.378, 13.17, 16.836], [-4.614, 6.954, 16.842], [0.326, 5.721, 16.842], [-2.767, 3.232, 16.849], [-3.238, 5.285, 17.109], [-5.099, 9.007, 17.096], [1.708, 4.083, 17.075], [-0.153, 7.761, 17.124], [-1.996, 11.468, 17.123], [-3.843, 15.212, 17.102], [-1.396, 1.581, 17.107], [-2.038, 6.936, 17.393], [-3.902, 10.659, 17.384], [-5.749, 14.401, 17.372], [1.046, 9.428, 17.375], [-0.798, 13.136, 17.386], [-6.987, 8.2, 17.356], [-0.172, 3.25, 17.353], [-3.439, 8.552, 18.437], [-5.294, 12.291, 18.41], [1.515, 7.327, 18.431], [-0.345, 11.03, 18.446], [-2.192, 14.764, 18.422], [0.276, 1.141, 18.413], [-1.582, 4.832, 18.441], [-0.386, 6.49, 18.709], [-2.243, 10.21, 18.701], [-4.092, 13.943, 18.688], [2.702, 8.987, 18.694], [-3.486, 4.019, 18.707], [-5.331, 7.742, 18.695], [-7.194, 11.466, 18.675], [-0.854, 8.54, 18.961], [-2.71, 12.257, 18.95], [-4.567, 15.993, 18.94], [-2.102, 2.355, 18.958], [-3.95, 6.058, 18.96], [-5.804, 9.794, 18.932], [1.014, 4.834, 18.944], [-2.01, 6.793, 20.064], [-3.858, 10.502, 20.057], [-5.712, 14.237, 20.029], [1.076, 9.296, 20.057], [-0.77, 12.992, 20.064], [-6.951, 8.042, 20.021], [-0.157, 3.093, 20.019], [-0.625, 5.133, 20.298], [-2.467, 8.84, 20.295], [-4.333, 12.551, 20.291], [2.476, 7.621, 20.288], [0.613, 11.327, 20.325], [-5.565, 6.355, 20.303], [-7.432, 10.087, 20.271], [0.576, 6.803, 20.563], [-1.266, 10.498, 20.586], [-3.123, 14.205, 20.555], [3.672, 9.282, 20.549], [-2.532, 4.31, 20.582], [-4.348, 7.995, 20.582], [-6.226, 11.739, 20.541], [-0.817, 8.397, 21.642], [-2.679, 12.098, 21.62], [-4.525, 15.836, 21.574], [-2.073, 2.205, 21.638], [-3.936, 5.89, 21.697], [-5.766, 9.627, 21.593], [1.041, 4.688, 21.574], [2.241, 6.347, 21.856], [0.345, 10.058, 21.987], [-1.472, 13.748, 21.947], [-7.65, 8.818, 21.872], [-0.874, 3.856, 21.868], [-2.699, 7.542, 21.924], [-4.565, 11.277, 21.896]]}, "structure_relaxed_in_r2scan": {"lattice_angstrom": [[4.336, 8.672, 0.0], [-8.672, 8.672, 0.0], [-1.878, 8.256, 37.682]], "species": ["Ni", "Ni", "Ni", "Ni", "Ni", "Ni", "Ni", "Ni", "Ni", "Ni", "Ni", "Ni", "Ni", "Ni", "B", "B", "B", "B", "B", "B", "B", "Ni", "Ni", "Ni", "Ni", "Ni", "Ni", "Ni", "Ni", "Ni", "Ni", "Ni", "Ni", "B", "B", "B", "B", "B", "B", "Ni", "Ni", "Ni", "Ni", "Ni", "Ni", "Ni", "Ni", "Ga", "Ga", "Ga", "Ni", "Ga", "Sb", "Ga", "Ni", "Ni", "Ga", "Sb", "Sb", "Sb", "Sb", "Sb", "Ga", "Ga", "Ga", "Ga", "Ga", "Ga", "Sb", "Sb", "Sb", "Sb", "Sb", "Sb", "Ga", "Ga", "Ga", "Ga", "Ga", "Ga", "Sb", "Sb", "Sb", "Sb", "Sb", "Sb", "Ga", "Ga", "Ga", "Ga", "Ga", "Ga", "Sb", "Sb", "Sb", "Sb", "Sb", "Sb", "Ga", "Ga", "Ga", "Ga", "Ga", "Ga", "Sb", "Sb", "Sb", "Sb", "Sb", "Sb", "Ga", "Ga", "Ga", "Ga", "Ga", "Ga", "Sb", "Sb", "Sb", "Sb", "Sb", "Sb", "Ga", "Ga", "Ga", "Ga", "Ga", "Ga", "Sb", "Sb", "Sb", "Sb", "Sb", "Sb", "Ga", "Ga", "Ga", "Ga", "Ga", "Ga", "Sb", "Sb", "Sb", "Sb", "Ga", "Sb", "Ni", "Sb", "Ga", "Ni", "Ga", "Ga", "Ni", "Ni", "Ni", "Ni", "Ni", "Ni", "Ni", "Ni", "Ni", "Ni", "B", "B", "B", "B", "Ni", "B", "Ni", "Ni", "B", "B", "Ni", "Ni", "Ni", "Ni", "Ni", "Ni", "Ni", "Ni", "B", "B", "B", "B", "B", "B", "B", "Ni", "Ni", "Ni", "Ni", "Ni", "Ni", "Ni", "Ni", "Ni", "Ni", "Ni", "Ni", "Ni", "Ni", "B", "B", "B", "B", "B", "B", "B", "Ni", "Ni", "Ni", "Ni", "Ni", "Ni", "Ni", "Ni", "Ni", "Ni", "Ni", "Ni", "Ni", "Ni", "B", "B", "B", "B", "B", "B", "B", "Ni", "Ni", "Ni", "Ni", "Ni", "Ni", "Ni", "Ni", "Ni", "Ni", "Ni", "Ni", "Ni", "Ni", "B", "B", "B", "B", "B", "B", "B", "Ni", "Ni", "Ni", "Ni", "Ni", "Ni", "Ni", "Ni", "Ni", "Ni", "Ni", "Ni", "Ni", "Ni", "B", "B", "B", "B", "B", "B", "B"], "cartesian_positions_angstrom": [[-0.086, 7.561, -15.568], [-1.924, 11.308, -15.584], [-5.046, 8.83, -15.538], [-3.818, 14.98, -15.532], [-1.266, 1.342, -15.526], [-3.21, 5.071, -15.546], [1.752, 3.84, -15.508], [-1.263, 5.804, -14.51], [-3.07, 9.524, -14.522], [-6.185, 7.05, -14.505], [1.88, 8.228, -14.49], [-4.97, 13.241, -14.4], [0.034, 11.963, -14.426], [0.601, 2.16, -14.346], [1.441, 10.296, -14.304], [-1.72, 7.913, -14.248], [-6.661, 9.142, -14.219], [-3.579, 11.625, -14.235], [-4.833, 5.424, -14.251], [0.085, 4.177, -14.202], [3.257, 6.601, -14.145], [-2.434, 13.325, -13.991], [-3.633, 7.115, -13.961], [-4.215, 16.931, -13.902], [-1.783, 3.341, -13.925], [-5.506, 10.837, -13.867], [-0.483, 9.56, -13.941], [1.366, 5.686, -13.788], [-0.095, 7.42, -12.971], [-1.914, 11.205, -13.018], [2.888, 9.838, -12.85], [-5.026, 8.697, -12.783], [-3.266, 5.017, -12.84], [-0.832, 12.921, -12.814], [-1.969, 6.68, -12.799], [-3.742, 10.338, -12.806], [-6.857, 7.823, -12.792], [1.126, 8.947, -12.759], [-5.628, 14.047, -12.661], [-3.83, 14.869, -12.623], [-6.685, 12.435, -12.207], [-7.284, 9.744, -12.331], [-2.399, 8.761, -12.34], [-5.643, 6.183, -12.339], [-0.727, 5.047, -12.334], [-4.091, 12.324, -12.284], [2.611, 7.436, -12.306], [0.775, 11.271, -12.19], [-0.179, 2.832, -11.938], [-3.805, 7.034, -11.324], [-0.178, 9.246, -11.23], [0.984, 6.255, -11.149], [-5.41, 10.555, -10.958], [-4.037, 16.692, -11.038], [-1.41, 6.987, -10.858], [-0.234, 13.075, -10.791], [-1.72, 11.107, -10.706], [-2.78, 13.711, -10.52], [2.213, 9.266, -10.332], [-2.023, 4.636, -10.154], [2.025, 4.433, -9.662], [-2.568, 8.85, -9.539], [-0.021, 8.553, -8.682], [-7.744, 8.564, -8.63], [-0.099, 12.969, -8.456], [-4.352, 13.174, -8.299], [-0.147, 4.182, -8.188], [-5.172, 8.724, -8.288], [0.012, 1.922, -6.934], [0.005, 6.501, -6.913], [0.005, 10.746, -6.977], [-4.362, 6.498, -6.92], [-4.341, 10.892, -6.898], [-4.307, 15.344, -6.877], [-2.168, 15.176, -5.366], [-6.504, 10.84, -5.366], [2.168, 6.504, -5.366], [2.168, 10.84, -5.366], [-2.168, 6.504, -5.366], [-2.168, 10.84, -5.366], [-6.504, 8.672, -3.833], [-6.504, 13.008, -3.833], [2.168, 8.672, -3.833], [-2.168, 4.336, -3.833], [-2.168, 8.672, -3.833], [-2.168, 13.008, -3.833], [0.0, 13.008, -2.3], [-4.336, 8.672, -2.3], [-4.336, 13.008, -2.3], [4.336, 8.672, -2.3], [0.0, 4.336, -2.3], [0.0, 8.672, -2.3], [-4.336, 6.504, -0.766], [-4.336, 10.84, -0.766], [-4.336, 15.176, -0.766], [0.0, 2.168, -0.766], [0.0, 6.504, -0.766], [0.0, 10.84, -0.766], [2.168, 10.84, 0.766], [-2.168, 6.504, 0.766], [-2.168, 10.84, 0.766], [-2.168, 15.176, 0.766], [-6.504, 10.84, 0.766], [2.168, 6.504, 0.766], [-2.168, 4.336, 2.3], [-2.168, 8.672, 2.3], [-2.168, 13.008, 2.3], [-6.504, 8.672, 2.3], [-6.504, 13.008, 2.3], [2.168, 8.672, 2.3], [4.336, 8.672, 3.833], [0.0, 4.336, 3.833], [0.0, 8.672, 3.833], [0.0, 13.008, 3.833], [-4.336, 8.672, 3.833], [-4.336, 13.008, 3.833], [0.0, 2.168, 5.366], [0.0, 6.504, 5.366], [0.0, 10.84, 5.366], [-4.336, 6.504, 5.366], [-4.336, 10.84, 5.366], [-4.336, 15.176, 5.366], [-2.197, 15.154, 6.895], [-6.462, 10.838, 6.915], [2.16, 6.54, 6.948], [2.123, 10.855, 6.941], [-2.134, 6.432, 6.896], [-2.17, 10.804, 6.864], [-2.271, 8.62, 8.349], [-6.442, 8.64, 8.427], [-2.013, 12.954, 8.43], [2.07, 4.336, 8.502], [2.113, 8.719, 8.528], [-2.158, 4.336, 8.567], [0.058, 0.86, 9.697], [-4.268, 12.765, 9.755], [-4.292, 7.762, 9.901], [-4.309, 5.17, 9.993], [-0.028, 3.377, 10.0], [-0.221, 8.969, 10.029], [-5.368, 10.985, 11.694], [-0.918, 6.774, 11.702], [-2.014, 10.387, 11.823], [2.183, 6.762, 11.845], [-8.24, 8.745, 11.964], [-3.816, 14.209, 11.968], [-1.272, 4.205, 12.062], [1.912, 10.265, 12.207], [-5.456, 8.175, 12.221], [-3.031, 8.05, 12.257], [-4.052, 4.91, 12.458], [0.95, 3.702, 12.483], [-5.826, 13.392, 13.474], [-7.178, 7.218, 13.553], [0.81, 8.356, 13.596], [-4.131, 9.783, 13.599], [-0.435, 2.12, 13.658], [-2.249, 5.897, 13.643], [-1.094, 12.008, 13.647], [0.415, 5.84, 13.836], [-2.774, 3.349, 13.997], [3.42, 8.311, 13.968], [-0.921, 4.22, 14.034], [0.285, 10.38, 14.048], [-1.465, 14.066, 14.058], [-4.56, 11.7, 14.079], [-6.473, 10.854, 14.083], [-7.714, 9.224, 14.097], [-4.593, 7.01, 14.109], [-1.536, 9.489, 14.121], [-2.715, 7.846, 14.15], [2.239, 6.691, 14.184], [-3.313, 13.278, 14.168], [0.76, 3.808, 15.172], [-6.016, 8.733, 15.193], [2.016, 9.949, 15.219], [-4.754, 14.933, 15.238], [-4.147, 4.932, 15.226], [-1.014, 7.407, 15.244], [-2.912, 11.182, 15.265], [0.094, 9.121, 15.47], [-7.944, 7.939, 15.453], [-4.861, 10.429, 15.478], [1.965, 5.439, 15.496], [-1.148, 2.951, 15.478], [-1.733, 12.843, 15.509], [-2.977, 6.631, 15.526], [-2.227, 14.955, 15.728], [-3.519, 8.746, 15.737], [-5.357, 12.509, 15.742], [-1.607, 4.982, 15.772], [-0.375, 11.173, 15.789], [0.243, 1.319, 15.797], [1.465, 7.495, 15.791], [-6.464, 10.702, 16.817], [-1.546, 9.418, 16.836], [3.437, 8.213, 16.82], [-3.368, 13.172, 16.836], [-4.613, 6.95, 16.842], [0.332, 5.728, 16.842], [-2.769, 3.236, 16.841], [-3.24, 5.294, 17.106], [-5.105, 9.01, 17.099], [1.712, 4.084, 17.087], [-0.157, 7.772, 17.129], [-2.002, 11.478, 17.132], [-3.845, 15.212, 17.116], [-1.396, 1.587, 17.1], [-2.044, 6.948, 17.379], [-3.909, 10.661, 17.372], [-5.751, 14.402, 17.371], [1.044, 9.433, 17.359], [-0.799, 13.14, 17.371], [-6.99, 8.199, 17.349], [-0.178, 3.254, 17.346], [-3.449, 8.558, 18.429], [-5.304, 12.294, 18.404], [1.507, 7.332, 18.422], [-0.355, 11.034, 18.432], [-2.199, 14.766, 18.423], [0.269, 1.14, 18.409], [-1.59, 4.841, 18.426], [-0.392, 6.494, 18.698], [-2.246, 10.205, 18.699], [-4.096, 13.938, 18.681], [2.701, 8.985, 18.683], [-3.49, 4.015, 18.697], [-5.334, 7.738, 18.686], [-7.201, 11.461, 18.677], [-0.858, 8.546, 18.953], [-2.721, 12.257, 18.945], [-4.572, 15.998, 18.931], [-2.107, 2.356, 18.946], [-3.958, 6.058, 18.957], [-5.812, 9.796, 18.926], [1.007, 4.836, 18.94], [-2.021, 6.799, 20.048], [-3.87, 10.502, 20.05], [-5.719, 14.238, 20.02], [1.078, 9.292, 20.042], [-0.78, 12.988, 20.049], [-6.96, 8.043, 20.016], [-0.167, 3.093, 20.011], [-0.636, 5.14, 20.287], [-2.478, 8.846, 20.292], [-4.344, 12.563, 20.282], [2.468, 7.624, 20.281], [0.603, 11.328, 20.315], [-5.575, 6.357, 20.301], [-7.441, 10.099, 20.259], [0.567, 6.801, 20.553], [-1.278, 10.497, 20.576], [-3.141, 14.208, 20.551], [3.665, 9.279, 20.544], [-2.536, 4.303, 20.567], [-4.361, 7.998, 20.571], [-6.233, 11.74, 20.537], [-0.829, 8.396, 21.635], [-2.7, 12.103, 21.608], [-4.548, 15.835, 21.575], [-2.088, 2.198, 21.637], [-3.951, 5.881, 21.671], [-5.776, 9.63, 21.583], [1.027, 4.688, 21.566], [2.228, 6.342, 21.849], [0.338, 10.059, 21.95], [-1.494, 13.754, 21.909], [-7.671, 8.818, 21.839], [-0.888, 3.854, 21.848], [-2.711, 7.539, 21.898], [-4.574, 11.273, 21.881]]}}], "notes_on_the_results": {"notes": ["at hole barriers under −0.07 eV the Fermi level is inside r²SCAN's own valence band, whose holes may hold the barrier up", "in 1 of its 2 cells the two crystals have mixed, so the interface isn't abrupt: the barrier there is that of the mixed layer found, and not of the contact's own crystal and face, and the interface energy includes the heat of that reaction, as far as this thin cell and short search let it go", "the search could add or remove atoms at the chemical potentials given, as if from a reservoir, and the interface energy includes what that gained; had the two crystals been their only source, with pure elements left over, the same cells would give 1.35 J/m², or less if those elements reacted in turn", "the calculated gap is 0.2 to 0.4 eV narrower than the measured one"]}, "run_times": ["structure search with the learned potential PET-MAD, 3 runs (234 to 300 atoms): 1,346 to 1,687 s each on 16 vCPUs (AMD EPYC).", "r²SCAN relaxation in our DFT code, 2 runs (234 to 271 atoms): 389 to 708 s each on 60 vCPUs (AMD EPYC).", "r²SCAN single point in our DFT code (234 atoms): 1,610 s on 60 vCPUs (AMD EPYC).", "r²SCAN single point in our DFT code (271 atoms): 300 s on 60 vCPUs (AMD EPYC)."]}